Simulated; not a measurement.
{"property": "hyperfine couplings of a paramagnetic defect, as ESR and ENDOR would see them", "host": "wurtzite AlN", "formula": "AlN", "defect": "Mg on a site of Al next to Zr on a site of Al", "symbol": "Mg_Al–Zr_Al", "charge": 1, "spin_S": "1/2", "method": "Every coupling is calculated by DFT, and not measured, in the plane-wave PAW program VASP 6.6.1 (a patched build), with the tensors as in Szász, Hornos, Marsman and Gali (Phys. Rev. B 88, 075202). Each is under its method's name: the screened hybrid HSE06; DD-PBE0, an unscreened hybrid with a share of 1/ε∞ = 0.236 of exact exchange (with ε∞ from r²SCAN in our DFT code); the meta-GGA r²SCAN; or the GGA PBEsol. With less exact exchange a trapped carrier tends to spread further. The cell has 160 sites, on r²SCAN's lattice from our DFT code, with the Γ point alone, a cutoff of 405 eV and the PAW files Al_GW, Mg_pv, N and Zr_sv_GW. The starting structure and the spin came from an earlier search over sites, shapes and spins, in r²SCAN and HSE06 in our DFT code. HSE06 relaxed it at that spin, aiming at forces under 0.05 eV/Å. Each method was then made self-consistent at that one structure and spin, from HSE06's orbitals. To show the one k-point's error, which is probably smaller in the hybrids, PBEsol was also run on a 2×2×2 Monkhorst–Pack mesh. The contact term includes VASP's perturbative term for the core's polarisation at N, which VASP finds with a GGA's potential in every method. It leaves out the frozen core's polarisation at Al, Mg and Zr. The calculation is scalar-relativistic, with no spin–orbit coupling, and so has no g shift and no orbital term. It has no vibrations either. Nuclear spins, moments and abundances are from EasySpin's table, after Stone (IAEA INDC(NDS)-0658 and 0650).", "lab_check": "For nuclei other than transition-metal guests' own, the method passed its check against 73 measured couplings of 45 centres: HSE06's median error in a coupling's size was 7%, with 65 within 30%. DD-PBE0's was 7%, r²SCAN's 10% and PBEsol's 19%. HSE06's median error in 16 measured quadrupole couplings' sizes was 8%, and 58 of 71 centres had the point group of their source's model. Signs weren't checked, and many of the measured values were read from abstracts or from others' tables. Another 8 measured centres have no finished calculation.", "known_error": "In tests in HSE06 on a few centres, the largest coupling of the atom with the most spin changed by up to 7% in a cell twice as large (5 centres, in SiC, AlN, Si₃N₄ and HfO₂), by up to 3% with a higher cutoff and finer grids (9 centres), and by under 1% when relaxed further (10). In the first two of those tests, weaker couplings changed by up to 11% and 6%. All of those were at the Γ point. For five more centres in smaller cells of InGaZnO₄, In₂O₃ and ZnO, three of them at a mean-value point, the higher cutoff and finer grids changed none by over 4%. In narrower gaps the spin reaches further, and the errors are larger: for Se⁺ in Si, in PBEsol, 512 sites on a mesh changed the nearest Si's coupling by about 20%, and a weaker one by over a factor of two. Each PAW file was tested on a few small radicals or free ions, against all-electron X2C in PySCF in the same functional, with the coupling's operator by our own code. Each isotope below has VASP's error in a for the worst test with s-like spin, and for the worst with pure p or d spin, whose a comes from polarisation alone, where there was such a test. Those errors are percentages of the all-electron HSE06 value, and a positive one lies on the side away from zero. With p or d spin, much of r²SCAN's and PBEsol's difference from HSE06 in a is this error in the core's treatment, so b and the atoms' spins compare the functionals more fairly. The field gradients weren't tested in that way. Quadrupole couplings of B, Zn, Ga, Ge and In may be somewhat off. Searching 61 defects again, with three times the random moves, found a lower state at 7 of their 183 stable charges (4%).", "definitions": "Couplings are for H = S·A·I, with the state's whole spin S, and include the sign of the isotope's magnetic moment. The isotropic part a is the contact term. The axial part b is half of the dipolar principal value of largest size, so an axial tensor has a + 2b along its axis and a − b across it. At g = 2, 28.0 MHz splits a line by 1 mT. Vzz is the electric field gradient's principal value of largest size, and η is |Vxx − Vyy|/|Vzz|. In the methods other than HSE06, b and Vzz are from the principal values whose axes lie nearest to HSE06's. An atom's spin is the net spin, in electrons, of all the space that is nearer to it than to any other atom, so a vacancy's is shared among its neighbours. The parts by angular momentum are those within its PAW sphere, which misses much of a diffuse orbital and can take in some of a neighbour's. Places are in Å from the defect's middle. They and the axes are in the Cartesian frame of the primitive cell below. A small v is a vacancy.", "notes": ["The quadrupole coupling of Al may be somewhat too small, through its PAW file.", "A small a of Zr is rough, and wasn't used in finding the point group. The couplings were calculated with VASP's fine grid doubled. "], "structure_in_HSE06": {"in_words": "One Zr lies on a 4-fold site of Al, with 5 N at 2.03 to 2.91 Å. One Mg lies on a 4-fold site of Al, with 4 N at 1.99 to 2.18 Å. Those two atoms are 3.13 Å apart.", "atoms_as_element_x_y_z_spin": ["Zr 0.00 -0.93 -1.26 0.00", "Mg 0.00 0.93 1.26 0.03", "N -1.67 1.85 0.70 0.03", "N 1.67 1.85 0.70 0.03", "N 0.00 -1.04 0.77 0.03", "N 1.70 -1.90 -1.82 0.00", "N -1.70 -1.90 -1.82 0.00", "N 0.00 1.05 -1.79 0.00", "N 0.00 0.88 3.44 0.65"]}, "spin_on_all_atoms_by_element": {"HSE06": {"Al": -0.01, "Mg": 0.03, "N": 0.98, "Zr": 0.0}, "DD-PBE0": {"Al": -0.01, "Mg": 0.03, "N": 0.98, "Zr": 0.0}, "r²SCAN": {"Al": -0.01, "Mg": 0.02, "N": 0.98, "Zr": 0.0}, "PBEsol": {"Al": 0.01, "Mg": 0.02, "N": 0.96, "Zr": 0.0}, "PBEsol on the mesh": {"Al": 0.02, "Mg": 0.02, "N": 0.96, "Zr": 0.0}}, "isotopes": {"²⁵Mg": {"I": "5/2", "γ/2π_MHz/T": -2.608, "Q_barn": 0.199, "natural_abundance_percent": 10.0, "tests_on_radicals": {"with s-like spin": {"all_electron_a_in_HSE06_MHz": -177, "VASP's_error_percent": {"HSE06": 0, "r²SCAN": -6, "PBEsol": 0}}, "VASP's_error_in_b_in_HSE06_percent": 1}}, "⁹¹Zr": {"I": "5/2", "γ/2π_MHz/T": -3.975, "Q_barn": -0.176, "natural_abundance_percent": 11.22, "tests_on_radicals": {"with pure d spin": {"all_electron_a_in_HSE06_MHz": 241, "VASP's_error_percent": {"HSE06": 16, "r²SCAN": 58}}, "with s-like spin": {"all_electron_a_in_HSE06_MHz": -255, "VASP's_error_percent": {"HSE06": -12, "r²SCAN": -9, "PBEsol": -10}}, "VASP's_error_in_b_in_HSE06_percent": 0}}, "¹⁴N": {"I": "1", "γ/2π_MHz/T": 3.078, "Q_barn": 0.02044, "natural_abundance_percent": 99.632, "tests_on_radicals": {"with s-like spin": {"all_electron_a_in_HSE06_MHz": 127, "VASP's_error_percent": {"HSE06": 2, "r²SCAN": 13, "PBEsol": 5}}, "with pure p spin": {"all_electron_a_in_HSE06_MHz": 26.2, "VASP's_error_percent": {"HSE06": 6, "r²SCAN": 67, "PBEsol": 22}}, "VASP's_error_in_b_in_HSE06_percent": 3}}, "²⁷Al": {"I": "5/2", "γ/2π_MHz/T": 11.103, "Q_barn": 0.1466, "natural_abundance_percent": 100.0, "tests_on_radicals": {"with s-like spin": {"all_electron_a_in_HSE06_MHz": 640, "VASP's_error_percent": {"HSE06": -1, "r²SCAN": -5, "PBEsol": 0}}, "with pure p spin": {"all_electron_a_in_HSE06_MHz": -118, "VASP's_error_percent": {"HSE06": 4, "r²SCAN": 11, "PBEsol": -4}}, "VASP's_error_in_b_in_HSE06_percent": 0}}}, "about_the_shells": "No symmetry was imposed on the runs. The approximate point group has those of the crystal's operations that keep the nearby atoms within 0.07 Å (0.2 Å in a flexible network, if its bonds match), and the main spins and their couplings within 15%, in HSE06 or on a mesh if one was run. Spins and tensors are averaged over it, since the supercell and its k-point often have less symmetry than the defect. Where they split like nuclei by more than that, the group found is too low. A shell is the nuclei of one element that lie about as far from the defect's middle and whose principal values match within about 5% of the largest, by symmetry or by chance. Its values are their mean, and its place, neighbours and axis are those of one of them. Only the defect's own atoms, those with the most spin and the most strongly coupled are given, and none that lies nearly as close to the defect's image in the next cell. The values are for one frozen structure, whose spin can be gathered on fewer atoms than ESR finds. A real centre that hops or tunnels between like distortions shows their average, and one on another of the host's sites may differ.", "approximate_point_group": "Cs", "shells": [{"nucleus": "²⁵Mg", "count": 1, "role": "the defect's own", "place_Å": "0.00 0.93 1.26", "from_the_nearest_atom_with_the_most_spin_Å": 2.18, "neighbours": "4 N at 1.99 to 2.18 Å", "spin_on_each_atom": {"HSE06": 0.029, "DD-PBE0": 0.028, "r²SCAN": 0.024, "PBEsol": 0.021, "PBEsol on the mesh": 0.023}, "spin_in_its_sphere_in_HSE06": {"s": -0.003, "p": 0.008, "d": 0.005}, "isotropic_a_MHz": {"HSE06": 7.57, "DD-PBE0": 7.58, "r²SCAN": 6.25, "PBEsol": 3.76, "PBEsol on the mesh": 4.28}, "axial_b_MHz": {"HSE06": -2.21, "DD-PBE0": -2.19, "r²SCAN": -1.91, "PBEsol": -1.42, "PBEsol on the mesh": -1.58}, "principal_values_in_HSE06_MHz": [9.8, 9.76, 3.16], "axis_of_b_in_HSE06": "0.00 -0.08 1.00", "quadrupole_coupling_eQVzz/h_MHz": {"HSE06": 19.1, "DD-PBE0": 18.9, "r²SCAN": 17.0, "PBEsol": 13.7, "PBEsol on the mesh": 14.3}, "η_in_HSE06": 0.33}, {"nucleus": "⁹¹Zr", "count": 1, "role": "the defect's own", "caution": "Some of these results are doubtful; see the notes after them.", "place_Å": "0.00 -0.93 -1.26", "from_the_nearest_atom_with_the_most_spin_Å": 5.03, "neighbours": "5 N at 2.03 to 2.91 Å", "spin_on_each_atom": {"HSE06": 0.002, "DD-PBE0": 0.002, "r²SCAN": 0.003, "PBEsol": 0.004, "PBEsol on the mesh": 0.003}, "spin_in_its_sphere_in_HSE06": {"s": 0.001, "d": 0.001}, "isotropic_a_MHz": {"HSE06": -4.56, "DD-PBE0": -4.57, "r²SCAN": -5.25, "PBEsol": -4.32, "PBEsol on the mesh": -7.47}, "axial_b_MHz": {"HSE06": -0.78, "DD-PBE0": -0.78, "r²SCAN": -0.92, "PBEsol": -0.86, "PBEsol on the mesh": -0.87}, "principal_values_in_HSE06_MHz": [-6.11, -3.85, -3.72], "axis_of_b_in_HSE06": "0.00 -0.53 0.85", "quadrupole_coupling_eQVzz/h_MHz": {"HSE06": -15.3, "DD-PBE0": -15.3, "r²SCAN": -14.8, "PBEsol": -15.0, "PBEsol on the mesh": -15.0}, "η_in_HSE06": 0.39, "notes_on_the_results": {"caution": ["Between the one k-point and the mesh, PBEsol differs by over a third in this shell's largest hyperfine coupling, so every method is rough there."]}}, {"nucleus": "¹⁴N", "count": 1, "role": "the one with the most spin in HSE06", "place_Å": "0.00 0.88 3.44", "neighbours": "3 Al at 1.91 Å and 1 Mg at 2.18 Å", "spin_on_each_atom": {"HSE06": 0.652, "DD-PBE0": 0.649, "r²SCAN": 0.541, "PBEsol": 0.394, "PBEsol on the mesh": 0.425}, "spin_in_its_sphere_in_HSE06": {"s": 0.015, "p": 0.431}, "isotropic_a_MHz": {"HSE06": 17.1, "DD-PBE0": 16.4, "r²SCAN": 30.7, "PBEsol": 8.96, "PBEsol on the mesh": 9.65}, "core's_part_of_a_in_HSE06_MHz": -30.8, "axial_b_MHz": {"HSE06": 31.0, "DD-PBE0": 30.9, "r²SCAN": 26.3, "PBEsol": 18.4, "PBEsol on the mesh": 19.9}, "principal_values_in_HSE06_MHz": [79.2, -13.9, -13.9], "axis_of_b_in_HSE06": "0.00 0.00 1.00", "quadrupole_coupling_eQVzz/h_MHz": {"HSE06": 5.16, "DD-PBE0": 5.14, "r²SCAN": 4.18, "PBEsol": 2.86, "PBEsol on the mesh": 3.13}, "η_in_HSE06": 0.01}, {"nucleus": "²⁷Al", "count": 2, "place_Å": "-1.62 1.82 3.82", "from_the_nearest_atom_with_the_most_spin_Å": 1.91, "neighbours": "4 N at 1.87 to 1.91 Å", "spin_on_each_atom": {"HSE06": -0.004, "DD-PBE0": -0.004, "r²SCAN": -0.004, "PBEsol": 0.0, "PBEsol on the mesh": 0.0}, "spin_in_its_sphere_in_HSE06": {"s": -0.003, "p": -0.005, "d": 0.004}, "isotropic_a_MHz": {"HSE06": -26.6, "DD-PBE0": -26.4, "r²SCAN": -23.0, "PBEsol": -16.0, "PBEsol on the mesh": -16.6}, "axial_b_MHz": {"HSE06": 1.05, "DD-PBE0": 1.05, "r²SCAN": 0.7, "PBEsol": 0.51, "PBEsol on the mesh": 0.59}, "principal_values_in_HSE06_MHz": [-28.2, -27.1, -24.5], "axis_of_b_in_HSE06": "0.84 -0.46 -0.30", "quadrupole_coupling_eQVzz/h_MHz": {"HSE06": 5.97, "DD-PBE0": 5.96, "r²SCAN": 5.25, "PBEsol": 4.73, "PBEsol on the mesh": 4.81}, "η_in_HSE06": 0.35}, {"nucleus": "²⁷Al", "count": 1, "place_Å": "0.00 -0.99 3.82", "from_the_nearest_atom_with_the_most_spin_Å": 1.91, "neighbours": "4 N at 1.87 to 1.91 Å", "spin_on_each_atom": {"HSE06": -0.004, "DD-PBE0": -0.004, "r²SCAN": -0.004, "PBEsol": 0.0, "PBEsol on the mesh": 0.0}, "spin_in_its_sphere_in_HSE06": {"s": -0.003, "p": -0.005, "d": 0.004}, "isotropic_a_MHz": {"HSE06": -26.3, "DD-PBE0": -26.1, "r²SCAN": -22.8, "PBEsol": -15.8, "PBEsol on the mesh": -16.6}, "axial_b_MHz": {"HSE06": 1.03, "DD-PBE0": 1.04, "r²SCAN": 0.72, "PBEsol": 0.58, "PBEsol on the mesh": 0.64}, "principal_values_in_HSE06_MHz": [-27.8, -26.9, -24.2], "axis_of_b_in_HSE06": "0.00 0.97 -0.25", "quadrupole_coupling_eQVzz/h_MHz": {"HSE06": 5.54, "DD-PBE0": 5.53, "r²SCAN": 4.85, "PBEsol": 4.35, "PBEsol on the mesh": 4.52}, "η_in_HSE06": 0.43}, {"nucleus": "²⁷Al", "count": 1, "caution": "Some of these results are doubtful; see the notes after them.", "place_Å": "0.00 0.88 6.29", "from_the_nearest_atom_with_the_most_spin_Å": 2.85, "neighbours": "4 N at 1.89 to 1.90 Å", "spin_on_each_atom": {"HSE06": -0.005, "DD-PBE0": -0.005, "r²SCAN": -0.004, "PBEsol": -0.003, "PBEsol on the mesh": -0.002}, "spin_in_its_sphere_in_HSE06": {"s": 0.001, "p": -0.002, "d": -0.001}, "isotropic_a_MHz": {"HSE06": 9.0, "DD-PBE0": 9.08, "r²SCAN": 6.64, "PBEsol": 3.77, "PBEsol on the mesh": 6.16}, "axial_b_MHz": {"HSE06": 0.44, "DD-PBE0": 0.45, "r²SCAN": 0.4, "PBEsol": 0.33, "PBEsol on the mesh": 0.37}, "principal_values_in_HSE06_MHz": [9.89, 8.56, 8.56], "axis_of_b_in_HSE06": "0.00 0.00 1.00", "quadrupole_coupling_eQVzz/h_MHz": {"HSE06": 1.2, "DD-PBE0": 1.2, "r²SCAN": 1.37, "PBEsol": 1.53, "PBEsol on the mesh": 1.46}, "η_in_HSE06": 0.03, "notes_on_the_results": {"caution": ["Between the one k-point and the mesh, PBEsol differs by over a third in this shell's largest hyperfine coupling, so every method is rough there."]}}, {"nucleus": "¹⁴N", "count": 2, "place_Å": "1.55 1.77 5.70", "from_the_nearest_atom_with_the_most_spin_Å": 2.89, "neighbours": "4 Al at 1.89 Å", "spin_on_each_atom": {"HSE06": 0.06, "DD-PBE0": 0.061, "r²SCAN": 0.066, "PBEsol": 0.063, "PBEsol on the mesh": 0.065}, "spin_in_its_sphere_in_HSE06": {"s": 0.002, "p": 0.045}, "isotropic_a_MHz": {"HSE06": 2.66, "DD-PBE0": 2.57, "r²SCAN": 3.86, "PBEsol": 1.5, "PBEsol on the mesh": 1.42}, "core's_part_of_a_in_HSE06_MHz": -3.3, "axial_b_MHz": {"HSE06": 3.42, "DD-PBE0": 3.43, "r²SCAN": 3.65, "PBEsol": 3.27, "PBEsol on the mesh": 3.39}, "principal_values_in_HSE06_MHz": [9.5, -0.77, -0.74], "axis_of_b_in_HSE06": "0.45 0.25 0.86", "quadrupole_coupling_eQVzz/h_MHz": {"HSE06": 0.4, "DD-PBE0": 0.4, "r²SCAN": 0.41, "PBEsol": 0.4, "PBEsol on the mesh": 0.38}, "η_in_HSE06": 0.17}, {"nucleus": "¹⁴N", "count": 1, "place_Å": "0.00 -0.92 5.71", "from_the_nearest_atom_with_the_most_spin_Å": 2.9, "neighbours": "4 Al at 1.89 Å", "spin_on_each_atom": {"HSE06": 0.058, "DD-PBE0": 0.058, "r²SCAN": 0.063, "PBEsol": 0.06, "PBEsol on the mesh": 0.064}, "spin_in_its_sphere_in_HSE06": {"s": 0.002, "p": 0.043}, "isotropic_a_MHz": {"HSE06": 2.37, "DD-PBE0": 2.28, "r²SCAN": 3.53, "PBEsol": 1.31, "PBEsol on the mesh": 1.34}, "core's_part_of_a_in_HSE06_MHz": -3.15, "axial_b_MHz": {"HSE06": 3.27, "DD-PBE0": 3.29, "r²SCAN": 3.48, "PBEsol": 3.15, "PBEsol on the mesh": 3.31}, "principal_values_in_HSE06_MHz": [8.92, -0.91, -0.88], "axis_of_b_in_HSE06": "0.00 -0.54 0.84", "quadrupole_coupling_eQVzz/h_MHz": {"HSE06": 0.39, "DD-PBE0": 0.4, "r²SCAN": 0.4, "PBEsol": 0.36, "PBEsol on the mesh": 0.38}, "η_in_HSE06": 0.25}], "agreement_between_methods": {"about": "Each is against HSE06. The overlap is 1 − Σ|s − s′|/Σ(|s| + |s′|) over all atoms, and is 1 where their spins are the same. The counts and the mean are over the shells above that have a principal value of 5 MHz or more in HSE06, and the mean is of the changes' sizes, in the principal value whose axis lies nearest to that of HSE06's largest. DD-PBE0 has nearly HSE06's share of exact exchange in this host, so their agreement is little test.", "DD-PBE0": {"overlap_of_the_atoms'_spins": 1.0, "shells_with_the_same_sign_of_a": "8 of 8", "same_strongest_shell": true, "mean_change_in_the_largest_principal_value_percent": 1}, "r²SCAN": {"overlap_of_the_atoms'_spins": 0.89, "shells_with_the_same_sign_of_a": "8 of 8", "same_strongest_shell": true, "mean_change_in_the_largest_principal_value_percent": 16}, "PBEsol": {"overlap_of_the_atoms'_spins": 0.74, "shells_with_the_same_sign_of_a": "8 of 8", "same_strongest_shell": true, "mean_change_in_the_largest_principal_value_percent": 32}}, "host_crystal": {"space_group": "P6_3mc", "primitive_cell_Å": ["3.1071 0.0000 0.0000", "-1.5536 2.6908 0.0000", "0.0000 0.0000 4.9789"], "supercell_matrix": [[-4, 0, 0], [1, -2, 2], [2, 5, 0]], "nearest_image_Å": 12.4}, "run_times": ["a rough start in PBEsol or PBEsol+U, an HSE06 relaxation, and the couplings in HSE06 and then in the three other methods, and in PBEsol on a mesh, in VASP (160 atoms): 3,750 s on 16 vCPUs (Intel Xeon)."]}